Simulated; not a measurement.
{"formula": "Hf2FeZn", "space_group": "P4/mmm", "property": "electric field gradients and quadrupole couplings", "method": {"name": "r²SCAN", "program": "dft", "known_error": "In our tests on 74 crystals, none a known magnet or with a U, 83 quadrupole couplings lay typically 10% from the measured ones, but small ones can be far off, and in four salts with nearly degenerate d orbitals Fe's Mössbauer splittings were mostly 1.6 to 3 times too large."}, "notes": ["The gradients are for atoms at rest. Vzz is the tensor's principal value of largest size. A coupling is the size of eQVzz/h, for the isotope's tabulated quadrupole moment Q (Stone, IAEA, INDC(NDS)-0833, 2021).", "Spin–orbit coupling is left out, which can move the gradients at and beside Hf. In our tests it moved some heavy elements' by next to nothing, and Bi's in Bi₂Se₃ by over half.", "The gradients are those of the magnetic state, whose order, uneven filling of the orbitals or slight distortion can give a site a gradient or an asymmetry that the structure's symmetry forbids. Where it makes a site's atoms differ, the largest is given. An NQR line leaves out the hyperfine field of that order, which would split it.", "The remaining notes are on the crystal's structure and ground state.", "r²SCAN puts the magnetic metals Cr, Fe and Co too low in energy beside many of their compounds, so one that has been made can seem unstable, most of all where that element is among its competing phases.", "r²SCAN can give a metal moments that are too large, or that the real one lacks, and can choose the wrong order."], "caution": "Some of these results are doubtful; see the notes after them.", "structure": {"cell": {"a": 4.534, "c": 3.286}, "sites": [["Hf", "2e", 0, 0.5, 0.5], ["Fe", "1a", 0, 0, 0], ["Zn", "1c", 0.5, 0.5, 0]], "relaxed_in": "r²SCAN", "starting_structure": "a calculated one from the Alexandria database"}, "values": {"sites": {"Hf": {"Vzz_1e21_V_per_m2": 12.4, "asymmetry": 0.73, "isotope": "177Hf", "quadrupole_coupling_size_MHz": 1014, "highest_NQR_line_MHz": 205}, "Fe": {"Vzz_1e21_V_per_m2": -0.38, "asymmetry": 0.0}, "Zn": {"Vzz_1e21_V_per_m2": -0.06, "asymmetry": 0.0, "Vzz_axis": "along c", "isotope": "67Zn", "quadrupole_coupling_size_MHz": 0.172, "highest_NQR_line_MHz": 0.052}}}, "ground_state": {"method": "r²SCAN", "program": "dft", "energy_above_hull_meV_per_atom": 69, "magnetic_order": "ferrimagnetic"}, "notes_on_the_results": {"notes": ["At Zn, a coarser mesh of k-points changes the gradient by 13%.", "At Hf and Fe, a coarser mesh of k-points may change the gradient by up to a quarter, or by 0.04 × 10²¹ V/m² where it is small."]}, "run_times": {"this_property": ["r²SCAN single point with electric field gradients, 2 runs (4 atoms, spin-polarised): 86 s (5,508 k-points) and 3.5 min (14,994 k-points) on 16 vCPUs (Intel Xeon)."]}}